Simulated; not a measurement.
{"formula": "Cm2S3", "space_group": "Pnma", "property": "refractive index and optical absorption", "method": {"name": "r²SCAN by independent particles, moved to HSE06's gap, without excitons, local fields, phonons or spin–orbit coupling", "program": "dft", "known_error": "We have no test on magnets, and in our tests on 54 other crystals with direct gaps over 1.2 eV, it missed the refractive index measured below the gap by 3% on average."}, "notes": ["In a magnet one shift for all transitions is crude, and those within an ion's own shell, which colour many such crystals, are missing. If p, d or f levels of Cm form a band edge, spin–orbit coupling mixes them, which can brighten a weak or forbidden transition, though not one that parity forbids, and can shrink the spread between polarisations. r²SCAN misplaces the f levels of Cm, so the transitions from or to them are unreliable.", "Spin–orbit coupling, which is left out, narrows the band gap by an estimated 0.10 eV, and may move the onsets by as much.", "The onsets share the error of HSE06's gap. We have no test on such magnets, and in our tests on four magnetic dioxides of actinides HSE06 missed the measured gap by 0.3 eV on average.", "The remaining notes are on the crystal's structure and ground state.", "Nearly all the compounds of Cm from which the hull is built are copies of like elements' compounds, so a missing competing phase is likelier than usual.", "With spin–orbit coupling a gap in r²SCAN is usually too narrow, so it needn't be nearer the real one than the gap without.", "r²SCAN can choose the wrong magnetic order, or give one to a crystal that really has none."], "caution": "Some of these results are doubtful; see the notes after them.", "structure": {"cell": {"a": 10.853, "b": 3.968, "c": 10.662}, "sites": [["Cm", "4c", 0.0094, 0.25, 0.186], ["Cm", "4c", 0.1912, 0.25, 0.5055], ["S", "4c", 0.1196, 0.25, 0.9442], ["S", "4c", 0.2726, 0.25, 0.197], ["S", "4c", 0.4536, 0.25, 0.873]], "relaxed_in": "r²SCAN", "starting_structure": "a guess, made by putting other elements into another crystal's structure, with its cell estimated from like compounds, by learned potentials and a fit to DFT's volumes"}, "values": {"refractive_index_at_long_wavelengths": 2.8, "electronic_permittivity": 7.84, "refractive_index_at_589_nm": 3.07, "refractive_index_at_589_nm_by_polarisation": {"along a": 3.03, "along b": 3.13, "along c": 3.06}, "birefringence_at_long_wavelengths": 0.025, "birefringence_at_589_nm": 0.103, "abbe_number": null, "onset_of_direct_absorption_at_1_per_μm_eV": 1.63, "onset_above_band_gap_eV": 0.31, "onset_of_direct_absorption_at_10_per_μm_eV": 2.83, "direct_absorption_at_589_nm_per_μm": 4.7, "efficiency_of_an_ideal_solar_cell_0.5_μm_thick_by_direct_absorption_percent": 24.8}, "ground_state": {"method": "r²SCAN", "program": "dft", "energy_above_hull_meV_per_atom": 0, "magnetic_order": "antiferromagnetic"}, "notes_on_the_results": {"notes": ["Every transition is moved up by 0.40 eV, which makes the least direct gap 1.32 eV, as in HSE06. That is also its band gap.", "The transition across r²SCAN's least direct gap, at Γ, is weak: its Kane energy 2|p|²/m is 0.18 eV, as a mean over polarisations (0.54 along a, 0.00 along b and 0.00 along c). The first transition at that point whose mean Kane energy is 1 eV or more lies 1.41 eV higher.", "Direct absorption that is under 1 per μm, but can still matter in a thick piece, begins at the least direct gap of 1.32 eV.", "Some polarisation reaches 1 per μm at 1.46 eV, and at 1.82 eV all of them do, a spread of 0.36 eV. By axis, it is first reached at 1.46 eV along a, 1.82 eV along b and 1.62 eV along c.", "Up to 8 eV, the mean ε₂, smoothed by 0.1 eV, has peaks of 7.1 at 3.8 eV and 10 at 6.6 eV.", "Light of 589 nm lies above the direct gap, so the index there is the real part of a complex one, which we haven't tested and which can change fast with the wavelength. The mean index rises by 0.0741 from 656 to 486 nm, for an Abbe number of 28.0, which doesn't count, since the crystal absorbs at or near those wavelengths.", "Sunlight (AM1.5G) offers 35.3 mA/cm² above the band gap of 1.32 eV, of which a film 500 nm thick on a mirror, with no reflection at its front, absorbs 26.4. With only the radiative loss of a perfect absorber with that gap, a film's efficiency would be 24.8%.", "The remaining notes are on the crystal's structure and ground state.", "At its size, the gap in r²SCAN is typically 20 to 40% too narrow, by our tests, and can be under half the real one."]}, "run_times": {"this_property": ["HSE06 single point with band energies, 2 runs (20 atoms, 24 k-points, bands at 2 k-points, spin-polarised): 3.9 to 4.0 min each on 32 vCPUs (Intel Xeon).", "PBEsol+U single point, 2 runs (20 atoms, 6 k-points, spin-polarised): 26 to 37 s each on 4 vCPUs (Intel Xeon).", "PBEsol+U search for the lowest filling of the orbitals (20 atoms, 6 k-points, spin-polarised, light settings): 29 s on 4 vCPUs (Intel Xeon).", "r²SCAN single point with independent-particle optics, 2 runs (20 atoms, 90 k-points, spin-polarised): 2.2 min (1 k-point for the optics, 126 empty bands) and 25 min (182 empty bands, k·p interpolation between the k-points) on 16 vCPUs (Intel Xeon).", "Together these used 11 vCPU-hours."]}}